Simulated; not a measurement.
{"formula": "VWCr", "space_group": "Cmcm", "property": "relaxed structure and formation energy", "method": {"name": "r²SCAN", "program": "dft", "known_error": "On alloys and other crystals with few anions or none in our tests, it missed measured formation enthalpies by 0.05 eV per atom and volumes by 1.5% on average. Its competing phases and elements may have used any of our builds. Put on one zero, their energies agreed within 0.13 meV per atom in nine of ten, but about one magnetic run in fifty ended in another state."}, "notes": ["A learned potential took the relaxation's first steps, and DFT finished it. No distortion of lower symmetry was looked for, except any that an order of spins or orbitals brings, so the crystal may be unstable against one.", "The values with spin–orbit coupling rest on a further run, with no atom moved. All the others leave it out.", "The hull is built from a list of measured and predicted phases of these elements, in the same method. Most of those were relaxed by a learned potential and then loosely by DFT, which in a few left the potential's cell as it was.", "In our tests the cohesive energies of 22 transition metals missed by 0.4 eV per atom on average, and a compound carries its elements' errors in proportion.", "The states at the Fermi level are averaged over about 0.1 eV.", "The formation energy is relative to bcc V, bcc W and antiferromagnetic bcc Cr.", "Our list of phases has no other structure of this formula, so none was compared.", "r²SCAN puts the magnetic metals Cr, Fe and Co too low in energy beside many of their compounds, so one that has been made can seem unstable, most of all where that element is among its competing phases. In our tests, the formation energies of CoSb, Co₂P, Zr₂Co, HfCo₂, FeGe, FeSi and Cr₃Si lay about 0.1 to 0.2 eV per atom above measured ones, but those of Pt's alloys with Cr or Fe (CrPt₃, FePt, FePt₃ and Fe₃Pt) lay about as far below."], "values": {"formation_energy_eV_per_atom": 0.019, "energy_above_hull_meV_per_atom": 74, "cohesive_energy_eV_per_atom": 5.36, "band_gap_eV": 0.0, "states_at_fermi_level_per_eV_per_atom": 0.44, "unenhanced_sommerfeld_coefficient_mJ_per_K2_per_mol_of_atoms": 1.03, "density_g_per_cm3": 11.76, "volume_Å3_per_atom": 13.5, "magnetic_order": "none", "formation_energy_with_spin_orbit_eV_per_atom": 0.027, "band_gap_with_spin_orbit_eV": 0.0, "states_at_fermi_level_with_spin_orbit_per_eV_per_atom": 0.44, "dimensions_of_bonding": 3, "is_polar": false, "nearest_neighbours_Å": {"W–Cr": 2.56, "V–Cr": 2.57}, "neighbours": {"V": "5 Cr (2 at 2.57, 2 at 2.58 and 1 at 3.05 Å), 7 W (2 at 2.65, 1 at 2.92 and 4 at 2.99 Å) and 2 V at 2.65 Å", "W": "5 Cr (2 at 2.56, 2 at 2.58 and 1 at 3.07 Å), 7 V (2 at 2.65, 1 at 2.92 and 4 at 2.99 Å) and 2 W at 2.67 Å", "Cr": "5 W (2 at 2.56, 2 at 2.58 and 1 at 3.07 Å), 5 V (2 at 2.57, 2 at 2.58 and 1 at 3.05 Å) and 4 Cr at 2.99 Å"}, "lowest_mixture_of_other_formulas": [{"formula": "VW", "space_group": "Imma", "share_of_atoms": 0.667, "formation_energy_eV_per_atom": -0.083, "structure_is_from": "OQMD"}, {"formula": "Cr", "share_of_atoms": 0.333}], "energy_above_that_mixture_meV_per_atom": 74}, "structure": {"cell": {"a": 4.219, "b": 9.036, "c": 4.249}, "sites": [["V", "4c", 0, 0.0881, 0.25], ["W", "4c", 0, 0.4108, 0.25], ["Cr", "4c", 0, 0.7505, 0.25]], "relaxed_in": "r²SCAN", "before_relaxation": {"source": "a calculated one from the Alexandria database", "space_group": "Cmcm", "cell": {"a": 4.246, "b": 9.073, "c": 4.281}, "sites": [["V", "4c", 0, 0.0874, 0.25], ["W", "4c", 0, 0.4112, 0.25], ["Cr", "4c", 0, 0.7507, 0.25]]}}, "notes_on_the_results": {"notes": ["No lower state came from starting with parallel or opposed spins."]}, "run_times": {"relaxation_and_ground_state": ["The learned potential PET-OMat, first guess at the structure, which DFT may not use (6 atoms): 6 s on 4 vCPUs (AMD EPYC).", "r²SCAN single point, 20 runs: from 8 s (6 atoms, 420 k-points, light settings) to 43 s (12 atoms, 210 k-points, spin-polarised, light settings) on 4 vCPUs (Intel Xeon), summing to 7.7 min.", "r²SCAN single point, 8 runs (12 atoms, spin-polarised, light settings): from 6 s to 25 s (both of those: 192 k-points) on 16 vCPUs, summing to 2.2 min.", "r²SCAN relaxation (6 atoms, 480 k-points, 5 steps): 12 s on 4 vCPUs (Intel Xeon).", "r²SCAN relaxation, 3 runs (6 atoms): from 11 s (1,152 k-points, 5 steps) to 23 s (400 k-points, spin-polarised, 9 steps) on 16 vCPUs (Intel Xeon), summing to 56 s.", "r²SCAN single point (6 atoms, 320 k-points, spin-polarised, light settings): 44 s on 4 vCPUs (Intel Xeon).", "r²SCAN single point with band energies (6 atoms, 640 k-points, bands at 456 k-points): 6 s on 16 vCPUs (AMD EPYC).", "r²SCAN single point with density of states (6 atoms, 300 k-points, 2,400-point k-mesh for the density of states): 20 s on 4 vCPUs (Intel Xeon).", "r²SCAN+SOC single point with density of states (6 atoms, 300 k-points, 2,400-point k-mesh for the density of states): 19 s on 16 vCPUs (Intel Xeon).", "Together these used 94 vCPU-minutes."]}}